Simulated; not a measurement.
{"formula": "K2PbBr4", "space_group": "Cmmm", "property": "band gap", "method": {"name": "HSE06, without phonons or spin–orbit coupling, but for the values that name the coupling", "program": "dft", "known_error": "In our tests on ten halides of Tl or Pb, HSE06 without spin–orbit coupling missed the measured gap by 0.3 eV on average, either way."}, "notes": ["The change that spin–orbit coupling makes to the gap is from HSE06 made self-consistent with it.", "If this is a halide perovskite, its gap with the coupling is far too narrow: in our tests by 0.5 eV with germanium, and in static cubic cells by 1.1 to 2.1 with tin and 1.5 with lead.", "Coordinates of k are in the reciprocal axes of the conventional cell."], "structure": {"cell": {"a": 9.329, "b": 13.027, "c": 4.489}, "sites": [["K", "4e", 0.25, 0.25, 0], ["Pb", "2c", 0.5, 0, 0.5], ["Br", "4g", 0.2775, 0, 0], ["Br", "4j", 0, 0.2677, 0.5]], "relaxed_in": "r²SCAN+rVV10", "starting_structure": "a calculated one from the Alexandria database"}, "values": {"band_gap_eV": 4.09, "gap_type": "indirect", "valence_top_at": "zone-boundary point k = (0, 0, 0.5)", "conduction_bottom_at": "zone-boundary point k = (0.5, 0.5, 0)", "least_direct_gap_eV": 4.35, "least_direct_gap_at": "zone-boundary point k = (0.5, 0.5, 0)", "band_gap_with_spin_orbit_eV": 3.59, "least_direct_gap_with_spin_orbit_eV": 3.84}, "ground_state": {"method": "r²SCAN+rVV10", "program": "dft", "energy_above_hull_meV_per_atom": 29, "band_gap_eV": 3.61, "band_gap_with_spin_orbit_eV": 3.11, "magnetic_order": "none"}, "notes_on_the_results": {"notes": ["The remaining notes are on the crystal's structure and ground state.", "Another structure of this formula, one built by analogy with a form of K₂PbCl₄, in space group Pbam, lies 25 meV per atom below the crystal."]}, "run_times": {"this_property": ["HSE06 single point with band energies, 2 runs (7 atoms, bands at 3 k-points): 5 s (12 k-points) and 7 s (24 k-points) on 16 vCPUs (AMD EPYC).", "HSE06+SOC single point with band energies (7 atoms, 12 k-points, bands at 3 k-points): 23 s on 16 vCPUs (AMD EPYC).", "Together these used 9.3 vCPU-minutes."]}}